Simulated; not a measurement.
{"formula": "HfCuZn", "space_group": "Immm", "property": "relaxed structure and formation energy", "method": {"name": "r²SCAN", "program": "dft", "known_error": "On alloys and other crystals with few anions or none in our tests, it missed measured formation enthalpies by 0.05 eV per atom and volumes by 1.5% on average. Its competing phases and elements may have used any of our builds. Put on one zero, their energies agreed within 0.13 meV per atom in nine of ten, but about one magnetic run in fifty ended in another state."}, "notes": ["A learned potential took the relaxation's first steps, and DFT finished it. No distortion of lower symmetry was looked for, except any that an order of spins or orbitals brings, so the crystal may be unstable against one.", "The values with spin–orbit coupling rest on a further run, with no atom moved. All the others leave it out.", "The hull is built from a list of measured and predicted phases of these elements, in the same method. Most of those were relaxed by a learned potential and then loosely by DFT, which in a few left the potential's cell as it was.", "In our tests the cohesive energies of 22 transition metals missed by 0.4 eV per atom on average, and a compound carries its elements' errors in proportion.", "The states at the Fermi level are averaged over about 0.1 eV.", "The formation energy is relative to hcp Hf, fcc Cu and hcp Zn."], "structure": {"cell": {"a": 4.275, "b": 5.901, "c": 7.439}, "sites": [["Hf", "4g", 0, 0.2533, 0], ["Cu", "4i", 0, 0, 0.3339], ["Zn", "4j", 0.5, 0, 0.168]], "relaxed_in": "r²SCAN", "before_relaxation": {"source": "a calculated one from the Alexandria database", "space_group": "Immm", "cell": {"a": 4.355, "b": 5.787, "c": 7.589}, "sites": [["Hf", "4g", 0, 0.2527, 0], ["Cu", "4i", 0, 0, 0.3341], ["Zn", "4j", 0.5, 0, 0.1683]]}}, "values": {"formation_energy_eV_per_atom": -0.188, "energy_above_hull_meV_per_atom": 68, "cohesive_energy_eV_per_atom": 4.1, "band_gap_eV": 0.0, "states_at_fermi_level_per_eV_per_atom": 0.7, "unenhanced_sommerfeld_coefficient_mJ_per_K2_per_mol_of_atoms": 1.65, "density_g_per_cm3": 10.88, "volume_Å3_per_atom": 15.64, "magnetic_order": "none", "formation_energy_with_spin_orbit_eV_per_atom": -0.187, "band_gap_with_spin_orbit_eV": 0.0, "states_at_fermi_level_with_spin_orbit_per_eV_per_atom": 0.71, "dimensions_of_bonding": 3, "is_polar": false, "nearest_neighbours_Å": {"Cu–Zn": 2.47, "Hf–Cu": 2.87}, "neighbours": {"Hf": "6 Cu (4 at 2.87 and 2 at 2.90 Å), 6 Zn (2 at 2.87 and 4 at 2.89 Å) and 2 Hf at 2.91 and 2.99 Å", "Cu": "4 Zn (2 at 2.47 and 2 at 2.95 Å), 1 Cu at 2.47 Å and 6 Hf (4 at 2.87 and 2 at 2.90 Å)", "Zn": "4 Cu (2 at 2.47 and 2 at 2.95 Å), 1 Zn at 2.50 Å and 6 Hf (2 at 2.87 and 4 at 2.89 Å)"}, "lowest_mixture_of_other_formulas": [{"formula": "HfZn2", "space_group": "Fd-3m", "share_of_atoms": 0.389, "formation_energy_eV_per_atom": -0.288, "structure_is_from": "the Materials Project"}, {"formula": "Hf7Cu10", "space_group": "Cmce", "share_of_atoms": 0.315, "formation_energy_eV_per_atom": -0.19, "structure_is_from": "the Materials Project"}, {"formula": "HfCu2Zn", "space_group": "Fm-3m", "share_of_atoms": 0.296, "formation_energy_eV_per_atom": -0.215, "structure_is_from": "the Materials Project"}], "energy_above_that_mixture_meV_per_atom": 47}, "notes_on_the_results": {"notes": ["The crystal lies 68 meV per atom above another structure of this formula, one from Alexandria in space group P-62m. That structure has a formation energy of −0.256 eV per atom and 15.6 Å³ per atom, and is listed with 9 atoms in its primitive cell. On its own mesh of k-points, that structure's gap is zero in r²SCAN.", "No lower state came from starting with parallel or opposed spins."]}, "run_times": {"relaxation_and_ground_state": ["The learned potential PET-MAD, first guess at the structure, which DFT may not use (6 atoms): 14 s on 4 vCPUs (AMD EPYC).", "r²SCAN single point, 9 runs: from 7 s (6 atoms, 96 k-points, spin-polarised) to 48 s (12 atoms, 180 k-points, spin-polarised, light settings) on 4 vCPUs, summing to 3.7 min.", "r²SCAN single point, 2 runs (12 atoms, 180 k-points, spin-polarised, light settings): 14 to 15 s each on 16 vCPUs (Intel Xeon).", "r²SCAN relaxation, 2 runs (6 atoms): 8 s (500 k-points, 5 steps) and 15 s (1,008 k-points, 6 steps) on 16 vCPUs (Intel Xeon).", "r²SCAN single point with band energies (6 atoms, 576 k-points, bands at 348 k-points): 11 s on 16 vCPUs (Intel Xeon).", "r²SCAN single point with density of states (6 atoms, 256 k-points, 2,048-point k-mesh for the density of states): 11 s on 4 vCPUs (AMD EPYC).", "r²SCAN+SOC single point with density of states (6 atoms, 256 k-points, 2,048-point k-mesh for the density of states): 31 s on 16 vCPUs (Intel Xeon).", "Together these used 42 vCPU-minutes."]}}